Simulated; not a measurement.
{"material": "amorphous P₀.₈Sc₀.₂O₂.₃ on InP", "family": "amorphous insulators on silicon, germanium and other cubic channels", "design": {"channel": "InP", "host": "P", "guest": "Sc", "share": 0.2, "nitrogen": 0}, "what": "one periodic stack of amorphous P₀.₈Sc₀.₂O₂.₃ and InP(001), with two interfaces", "formula": "In48Sc9O118P77", "method": "A stack is periodic, with two abrupt interfaces on InP(001), and has no native oxide, interlayer, hydrogen or fixed charge. Both of the channel's faces end in In. The insulator has just enough extra anions to take the electrons of the faces' cut bonds. The insulator was melted and quenched between the faces by the learned potential PET-MAD, with every mass set to 25 u, under restraints that keep the channel whole, its back bonds free of anions, the anions apart and the film unpolarised. Then r²SCAN relaxed it for up to about eight steps at one k-point, with the channel's inner planes held, and lined up the two sides by the potentials at their atoms. The insulator's edges are medians over 5 cells of the glass alone, which PET-MAD quenched and r²SCAN relaxed. They are from PBE0 with 1/ε∞ of exact exchange, in one snapshot of PET-MAD's zero-point and 300 K vibrations. The channel's edges are HSE06's at r²SCAN's lattice, with the valence edge raised as spin–orbit coupling raises r²SCAN's. The code is our DFT code, but for the channel's lattice and spin–orbit shift and the glass's ε∞, which are VASP's.", "check_against_measurements": {"summary": "This method failed its check, against internal photoemission from one group on 12 channels and photoemission from seven groups on silicon. Between channels, a change in the insulator's conduction edge over the channel's valence edge was 0.68 eV off (root mean square), where 0.5 was allowed and predicting no change gives 0.70. A change of insulator was 0.69 eV off for electrons, against 0.64, and 0.87 for holes, against 0.92. Without silica, both were about twice as far off as predicting no change. Against internal photoemission, the conduction edges of insulators other than silica lay 0.5 eV too low on silicon, on average, and 0.5 eV too high on germanium. Barriers for holes were 0.7 eV too high on average, and Al₂O₃'s and HfO₂'s on silicon 0.9 to 2.3 eV too high. Nine of the alloy channels weren't compared, SiGe among them. The channel's gap, which the barrier for electrons subtracts, is unchecked, as are the density, the permittivity and the bonds.", "properties": {}}, "caveats": ["The potential feels no long-range field, and it sets where the ions near the interface end up, and so the interface's dipole. Melting eight pairs again in r²SCAN moved their mean barriers by up to 0.7 eV, and the standard errors leave that out.", "A stack has a gap if r²SCAN gives it over 0.3 eV at its one k-point. The others are averaged in, and the mean is unsound if they are the majority.", "By our own rule, a cell is partly crystallised if its cations' strongest Bragg peak is over half a perfect crystal's. Glassy ones have 0.15 to 0.4 of it, and some lie between.", "The hybrid's gaps of these glasses can miss those of real films by about 2 eV either way. Silica's is 9.9 eV against a measured 8.9 (Afanas'ev and Stesmans, 2000)."], "this_stack": {"electron_barrier_ev": 5.028, "hole_barrier_ev": 2.498, "r2scan_gap_at_one_k_point_ev": 0.69}, "mean_of_all_stacks": {"electron_barrier_ev": 4.974, "hole_barrier_ev": 2.552, "percent_with_a_gap": 70.0}, "partly_crystallised": false, "strongest_bragg_peak_of_the_cations": 0.181, "mean_atom_of_the_channel_faces": {"bonds_to_insulator_anions": 2.875, "bonds_to_insulator_cations": 0.125, "bonds_along_the_face": 0.0, "share_with_under_four_bonds": 0.062}, "largest_force_left_ev_angstrom": 0.97, "quench_ps": 14.1, "structure_from_learned_potential": {"lattice_angstrom": [[11.81, 0.0, 0.0], [0.0, 11.81, 0.0], [0.0, 0.0, 35.051]], "sites_fractional": [["In", 0.0647, 0.9925, 0.4459], ["In", 0.2229, 0.2374, 0.4203], ["In", 0.0183, 0.5161, 0.4176], ["In", 0.2633, 0.726, 0.4431], ["In", 0.5455, 0.0397, 0.4127], ["In", 0.7372, 0.1968, 0.4203], ["In", 0.5058, 0.5101, 0.4214], ["In", 0.7433, 0.7376, 0.432], ["P", 0.1239, 0.3729, 0.3743], ["P", 0.3807, 0.1423, 0.3766], ["P", 0.1391, 0.8776, 0.3841], ["P", 0.3643, 0.6272, 0.3826], ["P", 0.6342, 0.3715, 0.3831], ["P", 0.8915, 0.1011, 0.3807], ["P", 0.6363, 0.8682, 0.3796], ["P", 0.8663, 0.6224, 0.379], ["In", 0.9907, 0.2417, 0.3379], ["In", 0.2534, 0.0024, 0.3398], ["In", 0.9999, 0.7603, 0.3435], ["In", 0.2524, 0.5019, 0.3366], ["In", 0.5077, 0.2612, 0.3368], ["In", 0.7562, 0.997, 0.3377], ["In", 0.4982, 0.7529, 0.3399], ["In", 0.7502, 0.4965, 0.3378], ["P", 0.125, 0.125, 0.2948], ["P", 0.375, 0.375, 0.2948], ["P", 0.125, 0.625, 0.2948], ["P", 0.375, 0.875, 0.2948], ["P", 0.625, 0.125, 0.2948], ["P", 0.875, 0.375, 0.2948], ["P", 0.625, 0.625, 0.2948], ["P", 0.875, 0.875, 0.2948], ["In", 0.0, 0.0, 0.2527], ["In", 0.25, 0.25, 0.2527], ["In", 0.0, 0.5, 0.2527], ["In", 0.25, 0.75, 0.2527], ["In", 0.5, 0.0, 0.2527], ["In", 0.75, 0.25, 0.2527], ["In", 0.5, 0.5, 0.2527], ["In", 0.75, 0.75, 0.2527], ["P", 0.125, 0.375, 0.2106], ["P", 0.375, 0.125, 0.2106], ["P", 0.125, 0.875, 0.2106], ["P", 0.375, 0.625, 0.2106], ["P", 0.625, 0.375, 0.2106], ["P", 0.875, 0.125, 0.2106], ["P", 0.625, 0.875, 0.2106], ["P", 0.875, 0.625, 0.2106], ["In", 0.0, 0.25, 0.1685], ["In", 0.25, 0.0, 0.1685], ["In", 0.0, 0.75, 0.1685], ["In", 0.25, 0.5, 0.1685], ["In", 0.5, 0.25, 0.1685], ["In", 0.75, 0.0, 0.1685], ["In", 0.5, 0.75, 0.1685], ["In", 0.75, 0.5, 0.1685], ["P", 0.125, 0.125, 0.1263], ["P", 0.375, 0.375, 0.1263], ["P", 0.125, 0.625, 0.1263], ["P", 0.375, 0.875, 0.1263], ["P", 0.625, 0.125, 0.1263], ["P", 0.875, 0.375, 0.1263], ["P", 0.625, 0.625, 0.1263], ["P", 0.875, 0.875, 0.1263], ["In", 1.0, 0.0025, 0.0844], ["In", 0.2462, 0.253, 0.0837], ["In", 0.0035, 0.4989, 0.0855], ["In", 0.2541, 0.7451, 0.0855], ["In", 0.5041, 0.0007, 0.0841], ["In", 0.7485, 0.2498, 0.0822], ["In", 0.5108, 0.491, 0.0838], ["In", 0.7496, 0.7483, 0.0872], ["P", 0.1334, 0.3907, 0.0409], ["P", 0.3724, 0.1257, 0.0436], ["P", 0.1218, 0.8677, 0.0467], ["P", 0.393, 0.6299, 0.0458], ["P", 0.6148, 0.3587, 0.0387], ["P", 0.8856, 0.1316, 0.0391], ["P", 0.6409, 0.8778, 0.0451], ["P", 0.8694, 0.6198, 0.0469], ["In", 0.0053, 0.2714, 0.9979], ["In", 0.2755, 0.9695, 0.0078], ["In", 0.9837, 0.75, 0.0048], ["In", 0.2881, 0.497, 0.0015], ["In", 0.453, 0.2469, 0.9884], ["In", 0.7809, 0.9842, 0.0002], ["In", 0.5023, 0.7696, 0.0027], ["In", 0.7639, 0.4758, 0.0062], ["O", 0.1945, 0.5276, 0.773], ["O", 0.5749, 0.5114, 0.6739], ["O", 0.8766, 0.6864, 0.4725], ["O", 0.2242, 0.9443, 0.6887], ["P", 0.2462, 0.8673, 0.8831], ["P", 0.2345, 0.7446, 0.9567], ["O", 0.3068, 0.7945, 0.9893], ["O", 0.3425, 0.2591, 0.5988], ["P", 0.2427, 0.2689, 0.8241], ["O", 0.3203, 0.5175, 0.6783], ["O", 0.6056, 0.5867, 0.6062], ["O", 0.5097, 0.0066, 0.915], ["O", 0.9182, 0.6302, 0.9633], ["O", 0.5449, 0.6897, 0.7617], ["O", 0.3462, 0.179, 0.9349], ["O", 0.4261, 0.2891, 0.5241], ["O", 0.3418, 0.1134, 0.7095], ["O", 0.7366, 0.1641, 0.7214], ["O", 0.5733, 0.2166, 0.8863], ["O", 0.6478, 0.0198, 0.6087], ["O", 0.9084, 0.885, 0.977], ["O", 0.4469, 0.3979, 0.4626], ["Sc", 0.6715, 0.2427, 0.6697], ["P", 0.6469, 0.6153, 0.93], ["P", 0.1337, 0.0217, 0.5424], ["O", 0.8857, 0.539, 0.9001], ["Sc", 0.427, 0.8079, 0.744], ["O", 0.8462, 0.2112, 0.4694], ["P", 0.5942, 0.481, 0.6289], ["O", 0.1533, 0.1598, 0.9044], ["O", 0.7548, 0.2227, 0.9272], ["P", 0.9829, 0.0279, 0.6079], ["O", 0.9854, 0.0863, 0.9386], ["O", 0.7462, 0.3404, 0.8717], ["O", 0.5646, 0.5647, 0.8197], ["O", 0.2421, 0.6171, 0.9569], ["Sc", 0.1624, 0.841, 0.6437], ["O", 0.7231, 0.38, 0.7033], ["O", 0.4498, 0.713, 0.8542], ["O", 0.3371, 0.7455, 0.7913], ["O", 0.0886, 0.4923, 0.519], ["O", 0.939, 0.3881, 0.4486], ["O", 0.1026, 0.34, 0.5676], ["P", 0.8862, 0.6497, 0.9215], ["O", 0.6686, 0.9472, 0.957], ["P", 0.5529, 0.6852, 0.4816], ["O", 0.908, 0.4266, 0.5502], ["O", 0.2074, 0.694, 0.667], ["O", 0.6204, 0.7929, 0.4726], ["O", 0.5127, 0.9023, 0.7849], ["O", 0.5351, 0.0713, 0.8272], ["O", 0.2135, 0.0226, 0.9553], ["O", 0.5626, 0.6764, 0.9548], ["P", 0.2489, 0.826, 0.5753], ["O", 0.9466, 0.7475, 0.9038], ["O", 0.1262, 0.9024, 0.8886], ["P", 0.5526, 0.0062, 0.9554], ["O", 0.5357, 0.2294, 0.6282], ["O", 0.1133, 0.7887, 0.9591], ["O", 0.4349, 0.678, 0.4627], ["O", 0.4783, 0.0365, 0.5711], ["P", 0.7694, 0.1283, 0.76], ["O", 0.8815, 0.0027, 0.8227], ["O", 0.4049, 0.4028, 0.9761], ["O", 0.7755, 0.1396, 0.6458], ["O", 0.2966, 0.4513, 0.5111], ["O", 0.3431, 0.7588, 0.5579], ["O", 0.4666, 0.9417, 0.7106], ["P", 0.3284, 0.6489, 0.6679], ["P", 0.5381, 0.5695, 0.7737], ["O", 0.8747, 0.0369, 0.7535], ["O", 0.2188, 0.6425, 0.4951], ["P", 0.1754, 0.0828, 0.7709], ["O", 0.202, 0.1121, 0.5644], ["O", 0.1687, 0.2244, 0.9732], ["O", 0.0304, 0.9495, 0.6377], ["O", 0.4141, 0.5194, 0.7712], ["P", 0.0201, 0.1715, 0.9088], ["P", 0.3361, 0.6999, 0.8302], ["O", 0.0973, 0.0563, 0.5038], ["O", 0.4733, 0.4281, 0.6148], ["O", 0.2372, 0.0616, 0.4405], ["P", 0.9595, 0.2721, 0.4657], ["O", 0.6828, 0.3912, 0.6293], ["O", 0.9054, 0.8348, 0.4241], ["P", 0.0193, 0.3878, 0.5388], ["P", 0.4667, 0.0681, 0.7146], ["O", 0.466, 0.9372, 0.9808], ["O", 0.5689, 0.124, 0.9737], ["O", 0.2838, 0.9029, 0.609], ["O", 0.1862, 0.3775, 0.6466], ["O", 0.6233, 0.5925, 0.4574], ["O", 0.5436, 0.1355, 0.6911], ["O", 0.1713, 0.4767, 0.4528], ["O", 0.1437, 0.1043, 0.7276], ["P", 0.5769, 0.6629, 0.8503], ["O", 0.0217, 0.8524, 0.4817], ["O", 0.3301, 0.9524, 0.871], ["O", 0.9937, 0.8712, 0.7795], ["P", 0.9542, 0.986, 0.784], ["P", 0.3207, 0.9867, 0.4649], ["O", 0.0461, 0.1965, 0.444], ["O", 0.3202, 0.372, 0.8069], ["O", 0.589, 0.5914, 0.8893], ["P", 0.2692, 0.393, 0.6793], ["O", 0.2505, 0.9866, 0.7778], ["O", 0.9916, 0.2921, 0.9177], ["O", 0.9672, 0.1379, 0.8686], ["O", 0.752, 0.1229, 0.8629], ["P", 0.1927, 0.5191, 0.493], ["O", 0.4268, 0.9521, 0.4435], ["O", 0.2443, 0.7577, 0.8551], ["Sc", 0.1575, 0.2443, 0.6107], ["O", 0.1968, 0.1403, 0.6587], ["P", 0.7565, 0.0165, 0.6339], ["O", 0.3282, 0.2015, 0.8466], ["P", 0.2248, 0.1475, 0.9436], ["Sc", 0.841, 0.3815, 0.9197], ["Sc", 0.3755, 0.1408, 0.5487], ["O", 0.241, 0.3573, 0.718], ["O", 0.2048, 0.9104, 0.5421], ["O", 0.1394, 0.3101, 0.842], ["O", 0.8628, 0.9628, 0.8914], ["O", 0.0096, 0.1512, 0.6133], ["Sc", 0.4942, 0.6985, 0.5789], ["O", 0.5454, 0.658, 0.5239], ["O", 0.6788, 0.03, 0.7752], ["P", 0.2971, 0.494, 0.792], ["O", 0.3942, 0.6641, 0.6316], ["P", 0.3667, 0.3487, 0.4916], ["O", 0.6618, 0.7496, 0.8455], ["O", 0.3874, 0.7008, 0.703], ["O", 0.5639, 0.8451, 0.5834], ["P", 0.2252, 0.0704, 0.6923], ["O", 0.2524, 0.8785, 0.4716], ["O", 0.0535, 0.0772, 0.7905], ["O", 0.1465, 0.7627, 0.5906], ["P", 0.6886, 0.5027, 0.7032], ["O", 0.689, 0.503, 0.9464], ["O", 0.0269, 0.99, 0.5669], ["O", 0.7968, 0.2046, 0.7915], ["O", 0.2196, 0.2003, 0.7849], ["O", 0.4852, 0.1002, 0.7589], ["P", 0.6995, 0.2305, 0.8879], ["O", 0.6606, 0.9833, 0.5367], ["O", 0.7519, 0.6927, 0.9228], ["O", 0.7599, 0.9285, 0.663], ["P", 0.5904, 0.9672, 0.5707], ["P", 0.8623, 0.054, 0.8623], ["O", 0.6129, 0.4872, 0.7534], ["O", 0.2776, 0.2712, 0.4745], ["Sc", 0.4435, 0.1051, 0.8738], ["O", 0.8786, 0.3773, 0.9773], ["O", 0.2914, 0.7993, 0.92], ["P", 0.4347, 0.3025, 0.6256], ["O", 0.0176, 0.2899, 0.5062], ["O", 0.8555, 0.0018, 0.6018], ["O", 0.3819, 0.3207, 0.6665], ["O", 0.3147, 0.5692, 0.8318], ["P", 0.5527, 0.0217, 0.7882], ["P", 0.9668, 0.7643, 0.4557], ["O", 0.3508, 0.0499, 0.5012], ["Sc", 0.9887, 0.9016, 0.9262], ["O", 0.0648, 0.6867, 0.4388]]}, "structure_after_r2scan": {"lattice_angstrom": [[11.81, 0.0, 0.0], [0.0, 11.81, 0.0], [0.0, 0.0, 35.051]], "sites_fractional": [["In", 0.0928, 0.9735, 0.4554], ["In", 0.2265, 0.2289, 0.4218], ["In", 0.014, 0.5107, 0.4229], ["In", 0.2828, 0.703, 0.4502], ["In", 0.5055, 0.9949, 0.3992], ["In", 0.7959, 0.2341, 0.4164], ["In", 0.5116, 0.5022, 0.4256], ["In", 0.7581, 0.7145, 0.4335], ["P", 0.1294, 0.3746, 0.378], ["P", 0.3751, 0.1402, 0.3747], ["P", 0.0643, 0.9431, 0.3819], ["P", 0.3726, 0.6208, 0.3846], ["P", 0.6388, 0.3592, 0.3842], ["P", 0.9132, 0.0879, 0.3716], ["P", 0.6455, 0.8562, 0.3796], ["P", 0.8648, 0.6088, 0.3799], ["In", 0.0068, 0.2551, 0.3348], ["In", 0.2459, 0.0061, 0.3368], ["In", 0.9854, 0.747, 0.3399], ["In", 0.2532, 0.5012, 0.3376], ["In", 0.5076, 0.2571, 0.3352], ["In", 0.7479, 0.9921, 0.3346], ["In", 0.4988, 0.7468, 0.3387], ["In", 0.7457, 0.492, 0.3364], ["P", 0.125, 0.125, 0.2948], ["P", 0.375, 0.375, 0.2948], ["P", 0.125, 0.625, 0.2948], ["P", 0.375, 0.875, 0.2948], ["P", 0.625, 0.125, 0.2948], ["P", 0.875, 0.375, 0.2948], ["P", 0.625, 0.625, 0.2948], ["P", 0.875, 0.875, 0.2948], ["In", 0.0, 0.0, 0.2527], ["In", 0.25, 0.25, 0.2527], ["In", 0.0, 0.5, 0.2527], ["In", 0.25, 0.75, 0.2527], ["In", 0.5, 0.0, 0.2527], ["In", 0.75, 0.25, 0.2527], ["In", 0.5, 0.5, 0.2527], ["In", 0.75, 0.75, 0.2527], ["P", 0.125, 0.375, 0.2106], ["P", 0.375, 0.125, 0.2106], ["P", 0.125, 0.875, 0.2106], ["P", 0.375, 0.625, 0.2106], ["P", 0.625, 0.375, 0.2106], ["P", 0.875, 0.125, 0.2106], ["P", 0.625, 0.875, 0.2106], ["P", 0.875, 0.625, 0.2106], ["In", 0.0, 0.25, 0.1685], ["In", 0.25, 0.0, 0.1685], ["In", 0.0, 0.75, 0.1685], ["In", 0.25, 0.5, 0.1685], ["In", 0.5, 0.25, 0.1685], ["In", 0.75, 0.0, 0.1685], ["In", 0.5, 0.75, 0.1685], ["In", 0.75, 0.5, 0.1685], ["P", 0.125, 0.125, 0.1263], ["P", 0.375, 0.375, 0.1263], ["P", 0.125, 0.625, 0.1263], ["P", 0.375, 0.875, 0.1263], ["P", 0.625, 0.125, 0.1263], ["P", 0.875, 0.375, 0.1263], ["P", 0.625, 0.625, 0.1263], ["P", 0.875, 0.875, 0.1263], ["In", 0.9997, 0.0028, 0.0829], ["In", 0.2444, 0.2524, 0.0831], ["In", 0.0067, 0.495, 0.0853], ["In", 0.25, 0.7488, 0.0844], ["In", 0.5023, 1.0, 0.0837], ["In", 0.7503, 0.2492, 0.0816], ["In", 0.5055, 0.4968, 0.0835], ["In", 0.7472, 0.751, 0.0868], ["P", 0.1285, 0.3846, 0.0387], ["P", 0.3679, 0.122, 0.0435], ["P", 0.1198, 0.8688, 0.0438], ["P", 0.3841, 0.6287, 0.0436], ["P", 0.6227, 0.3712, 0.0393], ["P", 0.881, 0.1298, 0.0371], ["P", 0.6329, 0.8729, 0.0434], ["P", 0.8698, 0.6178, 0.0488], ["In", 0.9971, 0.27, 0.994], ["In", 0.273, 0.9678, 0.0033], ["In", 0.9737, 0.7459, 0.0044], ["In", 0.2831, 0.4902, 0.9992], ["In", 0.4741, 0.2584, 0.999], ["In", 0.7702, 0.9832, 0.9986], ["In", 0.4912, 0.7662, 0.9997], ["In", 0.7679, 0.4902, 0.0013], ["O", 0.1618, 0.5221, 0.7669], ["O", 0.5701, 0.497, 0.6754], ["O", 0.9343, 0.6335, 0.4665], ["O", 0.2058, 0.9294, 0.6916], ["P", 0.2212, 0.8607, 0.8809], ["P", 0.2162, 0.7315, 0.9537], ["O", 0.2933, 0.7881, 0.9831], ["O", 0.3305, 0.2524, 0.6002], ["P", 0.2171, 0.2708, 0.8243], ["O", 0.3175, 0.5007, 0.6789], ["O", 0.6041, 0.5671, 0.6073], ["O", 0.4972, 0.0067, 0.9143], ["O", 0.8674, 0.6264, 0.964], ["O", 0.5411, 0.6572, 0.7613], ["O", 0.3217, 0.1672, 0.9237], ["O", 0.4265, 0.2764, 0.5258], ["O", 0.3248, 0.0972, 0.713], ["O", 0.7094, 0.1482, 0.7239], ["O", 0.551, 0.2123, 0.8803], ["O", 0.6411, 0.0093, 0.6081], ["O", 0.8929, 0.876, 0.9765], ["O", 0.4402, 0.3932, 0.4649], ["Sc", 0.6576, 0.2236, 0.672], ["P", 0.6158, 0.5979, 0.9269], ["P", 0.1329, 0.0057, 0.5481], ["O", 0.865, 0.5264, 0.9006], ["Sc", 0.4424, 0.7876, 0.7417], ["O", 0.8613, 0.1801, 0.4713], ["P", 0.5905, 0.4637, 0.6315], ["O", 0.1245, 0.1405, 0.9006], ["O", 0.7291, 0.2108, 0.9235], ["P", 0.9731, 0.0118, 0.6107], ["O", 0.9604, 0.0708, 0.9378], ["O", 0.7299, 0.3278, 0.8676], ["O", 0.5231, 0.5323, 0.8187], ["O", 0.2255, 0.6042, 0.9553], ["Sc", 0.1498, 0.8222, 0.6477], ["O", 0.7108, 0.361, 0.7046], ["O", 0.427, 0.7013, 0.8494], ["O", 0.3299, 0.7456, 0.7852], ["O", 0.0863, 0.4837, 0.5273], ["O", 0.9332, 0.3483, 0.4407], ["O", 0.0852, 0.3185, 0.5705], ["P", 0.8515, 0.6385, 0.9204], ["O", 0.6546, 0.9452, 0.9563], ["P", 0.5727, 0.6679, 0.4856], ["O", 0.8939, 0.4041, 0.5454], ["O", 0.205, 0.676, 0.6683], ["O", 0.6483, 0.7703, 0.4758], ["O", 0.525, 0.8851, 0.7809], ["O", 0.5001, 0.044, 0.828], ["O", 0.1971, 0.0156, 0.9527], ["O", 0.5358, 0.6622, 0.9522], ["P", 0.2439, 0.8071, 0.5792], ["O", 0.9169, 0.7349, 0.9041], ["O", 0.0996, 0.8905, 0.8863], ["P", 0.5398, 0.0065, 0.9545], ["O", 0.5239, 0.2125, 0.6269], ["O", 0.0933, 0.7724, 0.9568], ["O", 0.457, 0.6686, 0.4636], ["O", 0.4614, 0.0147, 0.5767], ["P", 0.7568, 0.1223, 0.7618], ["O", 0.8609, 0.9849, 0.8223], ["O", 0.3935, 0.3871, 0.9745], ["O", 0.7647, 0.119, 0.649], ["O", 0.2903, 0.435, 0.5148], ["O", 0.3382, 0.7428, 0.5604], ["O", 0.4524, 0.9281, 0.709], ["P", 0.3256, 0.631, 0.6681], ["P", 0.5101, 0.5399, 0.7725], ["O", 0.8521, 0.0226, 0.7533], ["O", 0.2167, 0.6278, 0.4992], ["P", 0.1507, 0.0831, 0.7739], ["O", 0.1995, 0.0964, 0.5698], ["O", 0.1548, 0.2201, 0.967], ["O", 0.0187, 0.9326, 0.6403], ["O", 0.3802, 0.5156, 0.7659], ["P", 0.9945, 0.1553, 0.9077], ["P", 0.3154, 0.7014, 0.8242], ["O", 0.0984, 0.0449, 0.5091], ["O", 0.4669, 0.4144, 0.6169], ["O", 0.2576, 0.0504, 0.442], ["P", 0.9713, 0.2465, 0.4669], ["O", 0.6755, 0.371, 0.6307], ["O", 0.9086, 0.8138, 0.4317], ["P", 0.0118, 0.3736, 0.5411], ["P", 0.4511, 0.0537, 0.7153], ["O", 0.4529, 0.9352, 0.9798], ["O", 0.5555, 0.1229, 0.9732], ["O", 0.2758, 0.882, 0.6134], ["O", 0.178, 0.3632, 0.6497], ["O", 0.6378, 0.5705, 0.4613], ["O", 0.5212, 0.1241, 0.6902], ["O", 0.1541, 0.4627, 0.4595], ["O", 0.1246, 0.0935, 0.7292], ["P", 0.5478, 0.6356, 0.8472], ["O", 0.0448, 0.8219, 0.4843], ["O", 0.3043, 0.951, 0.8737], ["O", 0.9801, 0.8629, 0.7769], ["P", 0.9345, 0.9744, 0.7837], ["P", 0.3367, 0.9804, 0.4694], ["O", 0.0593, 0.1733, 0.4453], ["O", 0.2886, 0.3746, 0.805], ["O", 0.5509, 0.5713, 0.8875], ["P", 0.264, 0.3785, 0.6818], ["O", 0.2307, 0.9946, 0.7842], ["O", 0.9685, 0.2765, 0.9169], ["O", 0.9389, 0.1243, 0.8678], ["O", 0.7267, 0.1097, 0.8592], ["P", 0.1855, 0.5047, 0.4991], ["O", 0.4529, 0.9562, 0.4524], ["O", 0.2253, 0.7685, 0.8466], ["Sc", 0.1477, 0.2284, 0.6156], ["O", 0.1852, 0.1238, 0.661], ["P", 0.7459, 0.9981, 0.6349], ["O", 0.3081, 0.2001, 0.8422], ["P", 0.2064, 0.1385, 0.9381], ["Sc", 0.8189, 0.3675, 0.9172], ["Sc", 0.3737, 0.1314, 0.5551], ["O", 0.2381, 0.3443, 0.7207], ["O", 0.2028, 0.8949, 0.5454], ["O", 0.1192, 0.3124, 0.8452], ["O", 0.8346, 0.9496, 0.8908], ["O", 1.0, 0.135, 0.6153], ["Sc", 0.4893, 0.6804, 0.5832], ["O", 0.5546, 0.6445, 0.5271], ["O", 0.6678, 0.0385, 0.784], ["P", 0.2629, 0.4923, 0.7874], ["O", 0.386, 0.6414, 0.6304], ["P", 0.3651, 0.3369, 0.4944], ["O", 0.6422, 0.709, 0.8394], ["O", 0.3918, 0.6858, 0.7005], ["O", 0.5542, 0.8274, 0.5893], ["P", 0.2088, 0.0553, 0.6958], ["O", 0.2683, 0.8676, 0.4699], ["O", 0.0263, 0.0715, 0.7908], ["O", 0.1391, 0.745, 0.5926], ["P", 0.6736, 0.4815, 0.7097], ["O", 0.663, 0.4883, 0.9434], ["O", 0.0226, 0.9735, 0.57], ["O", 0.8031, 0.2048, 0.7885], ["O", 0.1803, 0.207, 0.7852], ["O", 0.4758, 0.0829, 0.7588], ["P", 0.6768, 0.2207, 0.8837], ["O", 0.6327, 0.9585, 0.5372], ["O", 0.718, 0.6756, 0.9158], ["O", 0.7458, 0.9035, 0.6615], ["P", 0.575, 0.948, 0.574], ["P", 0.8359, 0.0393, 0.8613], ["O", 0.5747, 0.4479, 0.7525], ["O", 0.2784, 0.26, 0.4758], ["Sc", 0.415, 0.102, 0.8746], ["O", 0.8646, 0.3711, 0.9743], ["O", 0.2627, 0.7761, 0.9138], ["P", 0.4261, 0.2901, 0.6272], ["O", 0.03, 0.2897, 0.5034], ["O", 0.8466, 0.9873, 0.6028], ["O", 0.3743, 0.3037, 0.6681], ["O", 0.2789, 0.5743, 0.8253], ["P", 0.541, 0.008, 0.7898], ["P", 0.9969, 0.7426, 0.4543], ["O", 0.3468, 0.0389, 0.507], ["Sc", 0.9646, 0.8881, 0.9249], ["O", 0.099, 0.6981, 0.4285]]}, "definitions": "The barrier for holes is the channel's valence edge less the insulator's, and that for electrons is the insulator's conduction edge less the channel's. By our own rule, the glass's valence edge passes over one filled level for every 20 anions, which in oxides usually puts it 0.2 to 0.7 eV under the highest, and with nitrogen can put it further. Its conduction edge passes over up to as many empty levels that are spread over fewer than ten atoms.", "run_times": ["r²SCAN and HSE06 on the channel's crystal in our DFT code (8 atoms): 28 s on 16 vCPUs (AMD EPYC).", "melt, quench and vibrations of the glass with PET-MAD, 6 runs (112 atoms): 2,142 to 3,061 s each on 4 vCPUs (AMD EPYC).", "r²SCAN relaxation of the glass in our DFT code, 5 runs (112 atoms): 196 to 743 s each on 16 vCPUs (AMD EPYC, Intel Xeon).", "levels of the glass in our DFT code, once with HSE06 and twice with dielectric-dependent PBE0, 5 runs (112 atoms): 290 to 446 s each on 16 vCPUs (AMD EPYC, Intel Xeon).", "r²SCAN relaxation of the glass in our DFT code, with no result: 1,686 s on 16 vCPUs (Intel Xeon).", "melt and quench of the insulator on the channel with PET-MAD, 10 runs (252 atoms): 598 to 1,652 s each on 16 vCPUs (AMD EPYC, Intel Xeon).", "r²SCAN relaxation of the stack in our DFT code, 10 runs (252 atoms): 284 to 575 s each on 16 vCPUs (AMD EPYC, Intel Xeon)."]}